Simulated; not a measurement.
{"formula": "Ag2Sn3Te4", "space_group": "C2/m", "property": "relaxed structure and formation energy", "method": {"name": "r²SCAN+rVV10", "program": "our DFT code", "known_error": "On compounds with a large volume per atom in our tests, it missed measured formation enthalpies by 0.06 eV per atom and volumes by 1.7% on average. Its competing phases and elements may have used any of our builds. Put on one zero, their energies agreed within 0.13 meV per atom in nine of ten, but about one magnetic run in fifty ended in another state."}, "notes": ["A learned potential took the relaxation's first steps, and DFT finished it. No distortion of lower symmetry was looked for, except any that an order of spins or orbitals brings, so the crystal may be unstable against one.", "The values with spin–orbit coupling rest on a further run, with no atom moved. All the others leave it out. In our tests on six compounds, our DFT code and VASP differed by 0.01 eV per atom on average in the coupling's effect on the formation energy.", "The hull is built from a list of measured and predicted phases of these elements, in the same method. Most of those were relaxed by a learned potential and then loosely by DFT, which in a few left the potential's cell as it was.", "In our tests the cohesive energies of 22 transition metals missed by 0.4 eV per atom on average, and a compound carries its elements' errors in proportion.", "A label such as Sn1 counts that element's sites, in the structure's order.", "The formation energy is relative to fcc Ag, grey Sn and trigonal Te.", "Our list of phases has no other structure of this formula, so none was compared.", "r²SCAN+rVV10 puts Cu's and Ag's filled d levels too high, so such a compound's gap is typically 0.6 to 1.1 eV too narrow, and can close."], "caution": "Some of these results are doubtful; see the notes after them.", "values": {"formation_energy_eV_per_atom": -0.177, "energy_above_hull_meV_per_atom": 41, "cohesive_energy_eV_per_atom": 3.15, "band_gap_eV": 0.24, "gap_is_direct": false, "least_direct_gap_eV": 0.5, "density_g_per_cm3": 6.91, "volume_Å3_per_atom": 28.91, "magnetic_order": "none", "formation_energy_with_spin_orbit_eV_per_atom": -0.165, "band_gap_with_spin_orbit_eV": 0.18, "least_direct_gap_with_spin_orbit_eV": 0.44, "dimensions_of_bonding": 3, "is_polar": false, "nearest_neighbours_Å": {"Ag–Te": 2.84, "Sn–Te": 2.99}, "neighbours": {"Ag": "4 Te (2 at 2.84, 1 at 2.88 and 1 at 2.92 Å) and 2 Ag at 2.86 Å [AgTe₄, with angles of 95, 106, 107 and 120°]", "Sn1": "6 Te (2 at 3.15 and 4 at 3.18 Å) [SnTe₆ octahedron, angles 86 to 94°]", "Sn2": "5 Te (1 at 2.99 and 4 at 3.19 Å) [SnTe₅ square pyramid]", "Te1": "3 Ag (2 at 2.84 and 1 at 2.88 Å) and 3 Sn (1 at 3.15 and 2 at 3.19 Å)", "Te2": "1 Ag at 2.92 Å and 5 Sn (1 at 2.99, 2 at 3.18 and 2 at 3.19 Å)"}, "shortest_distances_of_other_pairs_Å": {"Ag–Sn": 3.84, "Sn–Sn": 3.91}, "lowest_mixture_of_other_formulas": [{"formula": "SnTe", "space_group": "Fm-3m", "share_of_atoms": 0.444, "formation_energy_eV_per_atom": -0.283, "structure_is_from": "the Materials Project"}, {"formula": "AgSnTe2", "space_group": "R-3m", "share_of_atoms": 0.444, "formation_energy_eV_per_atom": -0.208, "structure_is_by_analogy": true}, {"formula": "Ag", "share_of_atoms": 0.111}], "energy_above_that_mixture_meV_per_atom": 41}, "structure": {"cell": {"a": 14.663, "b": 4.528, "c": 9.91, "beta": 127.74}, "sites": [["Ag", "4i", 0.3107, 0, 0.6074], ["Sn", "2a", 0, 0, 0], ["Sn", "4i", 0.3753, 0, 0.2546], ["Te", "4i", 0.0629, 0, 0.3665], ["Te", "4i", 0.3181, 0, 0.9083]], "relaxed_in": "r²SCAN+rVV10", "before_relaxation": {"source": "a calculated one from the Alexandria database", "space_group": "C2/m", "cell": {"a": 14.886, "b": 4.564, "c": 10.065, "beta": 128.05}, "sites": [["Ag", "4i", 0.3122, 0, 0.6128], ["Sn", "2a", 0, 0, 0], ["Sn", "4i", 0.3766, 0, 0.2554], ["Te", "4i", 0.0643, 0, 0.3679], ["Te", "4i", 0.317, 0, 0.9083]]}}, "notes_on_the_results": {"notes": ["With a gap as narrow as this crystal's, r²SCAN+rVV10 can put the wrong valley lowest, as it does in Ge.", "Through its 4 Te, Ag shares edges with 2 Ag and 3 Sn, and corners with 2 Ag (Ag–Te–Ag 106°) and 8 Sn. Through its 6 Te, Sn1 shares edges with 4 Ag and 8 Sn, and corners with 2 Ag and 4 Sn (Sn–Te–Sn 169°). Through its 5 Te, Sn2 shares edges with 1 Ag and 7 Sn, and corners with 7 Ag and 2 Sn (Sn–Te–Sn 169°).", "The relaxed crystal is itself among the listed phases, one from Alexandria.", "No moments survive from a start with parallel spins.", "The band gap is indirect, from the zone-boundary point k = (1, 0, −0.5) to the zone-boundary point k = (0, 0, 0.5). The least direct gap lies at the zone-boundary point k = (1, 0, −0.5). Here k is in the reciprocal axes of the conventional cell.", "Spin–orbit coupling changes the gap by at most a third, and on average narrows the direct gaps by under a third of the least one, so the bands are taken not to be inverted by it."]}, "run_times": {"relaxation_and_ground_state": ["The learned potential PET-MAD, first guess at the structure, which DFT may not use (9 atoms): 11 s on 4 vCPUs (Intel Xeon).", "Our DFT code, r²SCAN+rVV10 single point, 3 runs (9 atoms): from 9 s (48 k-points) to 24 s (160 k-points) on 4 vCPUs (AMD EPYC), summing to 49 s.", "Our DFT code, r²SCAN+rVV10 single point (9 atoms, 192 k-points): 9 s on 16 vCPUs (AMD EPYC).", "Our DFT code, r²SCAN+rVV10 relaxation (9 atoms, 81 k-points, 8 steps): 15 s on 16 vCPUs (AMD EPYC).", "Our DFT code, r²SCAN+rVV10 single point with band energies, 2 runs (9 atoms, 108 k-points): 11 s (bands at 35 k-points) and 16 s (bands at 156 k-points) on 16 vCPUs (AMD EPYC).", "Our DFT code, r²SCAN+rVV10+SOC single point with band energies, 2 runs (9 atoms, 48 k-points): 12 s (bands at 11 k-points) and 12 s (with a search for the band edges over many further k-points) on 16 vCPUs (AMD EPYC).", "Together these used 24 vCPU-minutes."]}}